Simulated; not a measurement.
{"formula": "CuMgP2O7", "space_group": "P-1", "property": "effective masses", "method": {"name": "r²SCAN without spin–orbit coupling or phonons, as the bare bands' conductivity masses, averaged over each edge's carriers at 300 K", "program": "The DFT code and BoltzTraP2 26.3.1"}, "notes": ["A carrier's mass is the harmonic mean over directions.", "The distance to the next band is the least at one k-point, among the states within 0.1 eV of the edge.", "The moments are held in their order, which a real crystal may have lost at 300 K. Another order, even of nearly the same energy, can halve or double a heavy mass.", "Values are capped at 50 mₑ. A heavier mass is only rough, and the interpolation's noise can make it far too light.", "The remaining notes are on the crystal's structure and ground state.", "r²SCAN can choose the wrong magnetic order, or give one to a crystal that really has none."], "caution": "Some of these results are doubtful; see the notes after them.", "values": {"electron_mass_mₑ": 17, "electron_masses_by_direction_mₑ": {"at 2° from [110]": 8.5, "at 4° from [1−10]": 20, "at 2° from the normal to the ab plane": "over 50"}, "electron_density_of_states_mass_mₑ": 13, "effective_density_of_conduction_states_at_300_K_per_cm3": 1.2e+21, "distance_to_the_next_conduction_band_of_its_spin_eV": 0.0, "hole_mass_mₑ": 30, "hole_masses_by_direction_mₑ": {"at 15° from [1−11]": 20, "at 22° from [110]": 30, "at 7° from [1−1−1]": "over 50"}, "hole_density_of_states_mass_mₑ": 18, "effective_density_of_valence_states_at_300_K_per_cm3": 1.8e+21, "distance_to_the_next_valence_band_of_its_spin_eV": 0.0}, "structure": {"cell": {"a": 6.109, "b": 6.259, "c": 7.174, "alpha": 69.49, "beta": 75.84, "gamma": 80.93}, "sites": [["Cu", "2i", 0.1661, 0.0922, 0.2772], ["Mg", "2i", 0.4427, 0.2846, 0.6948], ["P", "2i", 0.1039, 0.6387, 0.1733], ["P", "2i", 0.3379, 0.7896, 0.7344], ["O", "2i", 0.1284, 0.2536, 0.8585], ["O", "2i", 0.1125, 0.3926, 0.3085], ["O", "2i", 0.1478, 0.9479, 0.647], ["O", "2i", 0.2413, 0.7851, 0.2303], ["O", "2i", 0.2502, 0.6231, 0.9552], ["O", "2i", 0.4485, 0.63, 0.6139], ["O", "2i", 0.507, 0.9379, 0.7486]], "relaxed_in": "r²SCAN", "starting_structure": "a calculated one from the Alexandria database"}, "ground_state": {"method": "r²SCAN", "program": "dft", "energy_above_hull_meV_per_atom": 27, "magnetic_order": "antiferromagnetic"}, "notes_on_the_results": {"notes": ["Electrons: 8.49 mₑ at 2° from [110], 19.9 at 4° from [1−10] and 190 at 2° from the normal to the ab plane, with a harmonic mean of 17.3. Their density-of-states mass, with all bands and valleys, is 13.3 mₑ. At the edge's own wavevector, the next band of its spin lies 0.05 eV higher. Among the states within 0.1 eV of the edge, that vertical distance falls to zero.", "Holes: 20.4 mₑ at 15° from [1−11], 29.5 at 22° from [110] and 64 at 7° from [1−1−1], with a harmonic mean of 30.4. Their density-of-states mass, with all bands and valleys, is 17.5 mₑ. At the edge's own wavevector, the next band of its spin lies 0.10 eV lower. Among the states within 0.1 eV of the edge, that vertical distance falls to zero.", "The gap of these bands, 1.93 eV, is well under HSE06's, 4.37, but HSE06 can overstate the gaps of such compounds, so either may be the nearer.", "The magnetic cell is twice as large as the crystal's primitive cell. That folds the bands, so the next band can be the same one, brought from another wavevector.", "The remaining notes are on the crystal's structure and ground state.", "The crystal lies 27 meV per atom above another structure of this formula, one from the Materials Project in space group P-1 too but with its atoms arranged differently.", "Without a U, the gap in r²SCAN of a compound with moments on an open d shell can be several times too narrow."], "on_the_method": {"known_error": "We have no test on magnets or on bands as narrow as its electrons' and holes', whose masses depend strongly on the functional, and whose real carriers often hop as small polarons."}}, "run_times": {"this_property": ["r²SCAN single point with band energies, 8 runs (44 atoms, 84 k-points, spin-polarised): from 33 s (bands at 1 k-point) to 2.7 min (bands at 160 k-points) on 16 vCPUs (AMD EPYC), summing to 14 min.", "BoltzTraP2, band interpolation and Boltzmann transport (44 atoms, 18 bands, 319 irreducible k-points): 6 s on 4 vCPUs (AMD EPYC).", "Together these used 3.8 vCPU-hours."]}}